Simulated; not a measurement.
{"formula": "SrAg2GaS4", "space_group": "I-42m", "property": "electric field gradients and quadrupole couplings", "method": {"name": "r²SCAN", "program": "dft", "known_error": "In our tests on 74 crystals, 83 quadrupole couplings of various elements lay typically 10% from the measured ones, and within 25% four times in five, though small ones can be far off."}, "notes": ["The gradients are for atoms at rest. Vzz is the tensor's principal value of largest size. A coupling is the size of eQVzz/h, for the isotope's tabulated quadrupole moment Q (Stone, IAEA, INDC(NDS)-0833, 2021)."], "caution": "Some of these results are doubtful; see the notes after them.", "structure": {"cell": {"a": 6.815, "c": 7.496}, "sites": [["Ag", "4d", 0, 0.5, 0.25], ["Sr", "2a", 0, 0, 0], ["Ga", "2b", 0, 0, 0.5], ["S", "8i", 0.1952, 0.1952, 0.3274]], "relaxed_in": "r²SCAN", "starting_structure": "a calculated one from the Alexandria database"}, "values": {"sites": {"Ag": {"Vzz_1e21_V_per_m2": 10.5, "asymmetry": 0.0}, "Sr": {"Vzz_1e21_V_per_m2": -3.02, "asymmetry": 0.0, "isotope": "87Sr", "quadrupole_coupling_size_MHz": 22.2, "highest_NQR_line_MHz": 3.71}, "Ga": {"Vzz_1e21_V_per_m2": 0.71, "asymmetry": 0.0, "Vzz_axis": "along c", "isotope": "69Ga", "quadrupole_coupling_size_MHz": 2.92, "highest_NQR_line_MHz": 1.46}, "S": {"Vzz_1e21_V_per_m2": -10.5, "asymmetry": 0.18, "isotope": "33S", "quadrupole_coupling_size_MHz": 17.7, "highest_NQR_line_MHz": 8.87}}}, "ground_state": {"method": "r²SCAN", "program": "dft", "energy_above_hull_meV_per_atom": 11, "magnetic_order": "none"}, "notes_on_the_results": {"notes": ["By Löwdin's projections, Ga's p orbital along the axis of Vzz holds 0.58 electrons, and the two across it 0.58 each on average. These counts move charge from anions to cations, so they compare only between sites with like neighbours, and to about 0.03 electron. In our tests an imbalance of under 0.2 electron followed the gradient poorly.", "At Ag, Sr and S, a coarser mesh of k-points may change the gradient by up to a quarter, or by 0.04 × 10²¹ V/m² where it is small."]}, "run_times": {"this_property": ["r²SCAN single point with electric field gradients (8 atoms, 2,304 k-points): 15 s on 16 vCPUs (AMD EPYC).", "r²SCAN single point with electric field gradients (8 atoms, 11×11×11 k-mesh): 35 s on 4 vCPUs (AMD EPYC).", "r²SCAN single point (8 atoms, 8×8×8 k-mesh): 22 s on 4 vCPUs (AMD EPYC).", "Together these used 7.8 vCPU-minutes."]}}